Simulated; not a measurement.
{"formula": "SrCdInCl5", "space_group": "C2/c", "property": "relaxed structure and formation energy", "method": {"name": "r²SCAN+rVV10", "program": "dft"}, "notes": ["A learned potential took the relaxation's first steps, and DFT finished it. No distortion of lower symmetry was looked for, except any that an order of spins or orbitals brings, so the crystal may be unstable against one.", "The hull is built from a list of measured and predicted phases of these elements, in the same method. Most of those were relaxed by a learned potential and then loosely by DFT, which in a few left the potential's cell as it was.", "A label such as Cl1 counts that element's sites, in the structure's order.", "Our list of phases has no other structure of this formula, so none was compared.", "The gap of a halide in r²SCAN+rVV10 is typically 25 to 35% too narrow, by our tests."], "structure": {"cell": {"a": 8.951, "b": 12.272, "c": 9.841, "beta": 111.04}, "sites": [["Sr", "4a", 0, 0, 0], ["Cd", "4e", 0, 0.3256, 0.25], ["In", "4e", 0, 0.6563, 0.25], ["Cl", "4e", 0, 0.8903, 0.25], ["Cl", "8f", 0.1381, 0.2066, 0.1276], ["Cl", "8f", 0.1789, 0.428, 0.4629]], "relaxed_in": "r²SCAN+rVV10", "before_relaxation": {"source": "a calculated one from the Alexandria database", "space_group": "C2/c", "cell": {"a": 9.324, "b": 12.561, "c": 10.327, "beta": 113.2}, "sites": [["Sr", "4a", 0, 0, 0], ["Cd", "4e", 0, 0.3207, 0.25], ["In", "4e", 0, 0.6659, 0.25], ["Cl", "4e", 0, 0.9021, 0.25], ["Cl", "8f", 0.13, 0.2055, 0.129], ["Cl", "8f", 0.1779, 0.4378, 0.442]]}}, "values": {"formation_energy_eV_per_atom": -1.792, "energy_above_hull_meV_per_atom": 102, "cohesive_energy_eV_per_atom": 3.35, "band_gap_eV": 3.61, "gap_is_direct": false, "least_direct_gap_eV": 3.65, "density_g_per_cm3": 3.24, "volume_Å3_per_atom": 31.53, "magnetic_order": "none", "dimensions_of_bonding": 3, "is_polar": false, "nearest_neighbours_Å": {"Cd–Cl": 2.47, "Sr–Cl": 2.8, "In–Cl": 2.87}, "neighbours": {"Sr": "6 Cl (2 at 2.80 and 4 at 2.90 Å) [SrCl₆ octahedron, angles 80 to 100°]", "Cd": "4 Cl (2 at 2.47 and 2 at 2.49 Å) [CdCl₄ tetrahedron, angles 100 to 119°]", "In": "3 Cl (1 at 2.87 and 2 at 3.09 Å) [InCl₃, flat, with angles of 78 and 157°; 2 more Cl at 3.52 Å]", "Cl1": "2 Sr at 2.80 Å and 1 In at 2.87 Å", "Cl2": "1 Cd at 2.49 Å, 1 Sr at 2.90 Å and 1 In at 3.09 Å", "Cl3": "1 Cd at 2.47 Å and 1 Sr at 2.90 Å"}, "lowest_mixture_of_other_formulas": [{"formula": "CdInCl3", "space_group": "Pnma", "share_of_atoms": 0.625, "formation_energy_eV_per_atom": -1.271, "structure_is_by_analogy": true}, {"formula": "SrCl2", "space_group": "Pnma", "share_of_atoms": 0.375, "formation_energy_eV_per_atom": -2.932, "structure_is_by_analogy": true}], "energy_above_that_mixture_meV_per_atom": 102}, "notes_on_the_results": {"notes": ["Through its 6 Cl, Sr shares corners with 2 Sr (Sr–Cl–Sr 123°), 4 Cd and 4 In. Through its 4 Cl, Cd shares corners with 4 Sr and 2 In. Through its 3 Cl, In shares corners with 4 Sr and 2 Cd.", "The formation energy is relative to fcc Sr (ferromagnetic in r²SCAN+rVV10, unlike the real metal; the moments lower that metal by about 8 meV per Sr atom), hcp Cd, fcc In and Cl₂ molecules.", "The SrCl₂ in the mixture lies 9 meV per atom below a measured form, which is in space group Fm-3m (COD 1541509).", "No moments survive from a start with parallel spins.", "The band gap is indirect, from Γ to a point near k = (0.33, 0, −0.33). At their nearest, the two edges' k-points lie 0.27 Å⁻¹ apart. The least direct gap lies at a point near k = (0.27, 0, −0.27). Here k is in the reciprocal axes of the conventional cell."], "on_the_method": {"known_error": "On compounds with a large volume per atom in our tests, it missed measured formation enthalpies by 0.06 eV per atom and volumes by 1.7% on average. Its competing phases and elements may have used any of our builds. Put on one zero, their energies agreed within 0.13 meV per atom in nine of ten, but about one magnetic run in fifty ended in another state."}}, "run_times": {"relaxation_and_ground_state": ["The learned potential PET-MAD, first guess at the structure, which DFT may not use (16 atoms): 9 s on 4 vCPUs (AMD EPYC).", "r²SCAN+rVV10 single point, 2 runs (16 atoms): 10 s (3×3×3 k-mesh, spin-polarised) and 14 s (84 k-points) on 16 vCPUs (Intel Xeon).", "r²SCAN+rVV10 relaxation (16 atoms, 3×3×3 k-mesh, 8 steps): 19 s on 16 vCPUs (Intel Xeon).", "r²SCAN+rVV10 single point with band energies, 3 runs (16 atoms, 3×3×3 k-mesh): from 11 s (bands at 34 k-points) to 21 s (bands at 56 k-points) on 16 vCPUs (Intel Xeon), summing to 43 s.", "Together these used 24 vCPU-minutes."]}}